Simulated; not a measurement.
{"formula": "Ag2MgSnSe4", "space_group": "I-4", "property": "lattice thermal conductivity", "of": {"temperature_K": 600}, "method": {"name": "the phonons' Boltzmann equation with three-phonon, four-phonon and isotope scattering, and wave-like tunnelling between branches, on forces from r²SCAN+rVV10", "program": "The DFT code, phono3py 4.13 and FourPhonon 1.3, with our own scripts for the force constants", "known_error": "In our tests near 300 K, some in PBEsol, crystals that were too anharmonic for this method or had imaginary modes came out at 0.3 to 4 times the measured value."}, "notes": ["The crystal is taken as perfectly ordered, and any mixing of its elements on one kind of site, as in a solid solution, would usually lower the conductivity, and greatly if their masses differ widely.", "An element's sites are numbered in the order in which the structure lists them.", "Wavevectors q are in the reciprocal axes of the conventional cell.", "The values leave out spin–orbit coupling.", "The remaining notes are on the crystal's structure and ground state.", "r²SCAN+rVV10 puts Cu's and Ag's filled d levels too high, so such a compound's gap is typically 0.6 to 1.1 eV too narrow, and can close."], "caution": "Some of these results are doubtful; see the notes after them.", "values": {"conductivity_W_per_m_K": null}, "structure": {"cell": {"a": 6.075, "c": 11.688}, "sites": [["Ag", "2a", 0, 0, 0], ["Ag", "2c", 0, 0.5, 0.25], ["Mg", "2b", 0, 0, 0.5], ["Sn", "2d", 0, 0.5, 0.75], ["Se", "8g", 0.2378, 0.2527, 0.6245]], "relaxed_in": "r²SCAN+rVV10", "starting_structure": "a calculated one from the Alexandria database"}, "ground_state": {"method": "r²SCAN+rVV10", "program": "dft", "energy_above_hull_meV_per_atom": 19, "magnetic_order": "none"}, "notes_on_the_results": {"notes": ["The conductivity isn't settled, since in displacements as large as thermal motion's at 600 K the cubic forces are 33.8% of the harmonic ones, and we trust force constants of the lattice at rest only up to 30%. The fitted force constants give no imaginary phonon.", "Its phonons' widths are on average 20.9% of their frequencies, counting none as over 100%, where we trust this perturbation theory only up to 8%. Without four-phonon scattering, whose calculated rates are unsure once they are so high, the mean width would be 10.5%. The solution itself came to 0.32 W/(m K), as a mean over directions. That and the figures below may be far off, and count as no values. In our tests, crystals that were too anharmonic mostly came out at 0.4 to 0.9 times their measured conductivities, but CuI at 4 times. The force constants were fitted to the forces in 178 randomly displaced supercells, with Born charges found by perturbation theory with r²SCAN.", "By direction, the solution came to 0.32 W/(m K) in the plane of a and b, and 0.31 along c.", "The heat capacity is 1.52 MJ/(m³ K). In displacements as large as classical thermal motion's, the cubic forces are 34% of the harmonic ones. The strongest bonds set that figure, which says little of a loosely held atom. Over all the modes, most of which carry little heat, the phonons' widths are on average 20.9% of their frequencies, and would be 10.5% without four-phonon scattering. Four-phonon collisions make 54% of the scattering of those that carry the heat.", "Half of the heat is carried by phonons below 30 cm⁻¹, and nine tenths below 84, in a spectrum that reaches 298 and whose widest gap runs from 193 to 226. Half is carried by free paths of over 1.3 nm, in modes that hold 1.3% of the heat capacity. Half is carried by phonons that are faster than 1.3 km/s, and half by those that live longer than 1.0 ps. These medians follow whichever modes still carry the heat, so more scattering can raise them.", "By frequency, in steps of 10 cm⁻¹ from zero, the shares of the heat are 12, 19, 19, 14, 8, 5, 5, 5, 7 and 2%, with 5% above 100. By branch, counted from the lowest at each wavevector, the first 6 carry 17, 12, 6, 8, 26 and 4%, and the other 18 together 27%.", "These are the 8 modes with the largest shares of the heat on this mesh of 1,210 wavevectors, each with its number of equivalent wavevectors, its frequency, speed and lifetime, and their joint share: branch 5 at q = (0, 0, 1/5), ×2, 19 cm⁻¹, 3.2 km/s, 9.4 ps, 5.3%; branch 5 at q = (1/11, 0, 1/5), ×8, 27 cm⁻¹, 3.1 km/s, 3.1 ps, 5.1%; branch 5 at q = (1/11, 1/11, 0), ×4, 26 cm⁻¹, 3.4 km/s, 4.7 ps, 4.5%; branch 2 at q = (1/11, 0, 0), ×4, 9 cm⁻¹, 1.6 km/s, 13 ps, 3.2%; branch 1 at q = (1/11, 0, 0), ×4, 7 cm⁻¹, 1.5 km/s, 15 ps, 3.2%; branch 1 at q = (1/11, 0, 1/5), ×8, 8 cm⁻¹, 1.1 km/s, 12 ps, 2.5%; branch 5 at q = (1/11, 1/11, 1/5), ×8, 34 cm⁻¹, 3.0 km/s, 1.5 ps, 2.0%; branch 1 at q = (1/11, 1/11, 1/5), ×8, 11 cm⁻¹, 1.2 km/s, 7.5 ps, 1.7%. The modes nearest Γ also stand for the longer waves that the mesh misses, so their shares, and those of the lowest frequencies, depend on the mesh. The four-phonon rates are sampled at random, so the lifetime and share of a mode that is scattered mostly that way can be far off.", "It would be 57% higher without four-phonon scattering, the same with one isotope of each element, and the same by relaxation times, which treat every collision as resisting the flow. Tunnelling between modes gives 63% of it, or 0.20 W/(m K), which is left out of the shares of the heat above. Our own correction for the longest sound waves, which phono3py's mesh samples poorly, gives 5% of the conductivity. In grains of 100 nm, whose walls scatter every phonon, it is 0.31 W/(m K), or 97% as much. Of the heat in those grains, tunnelling aside, half is carried below 33 cm⁻¹ and nine tenths below 86, and the lowest three branches carry 34%. With the bulk crystal's tunnelling, the conductivity within such a grain is 0.32 W/(m K) along a, 0.32 along b and 0.30 along c. Tunnelling isn't calculated again for the mean values without four-phonon scattering, with one isotope of each element and in grains, but is held at 0.20 W/(m K).", "By the fitted force constants, the lowest optical mode at Γ is 17 cm⁻¹, moving the atoms mostly perpendicular to c, with 64% of its kinetic energy on Ag (33% on Ag2 and 31% on Ag1) and 32% on Se; and the lowest mode of the waves that double the cell, at the zone-boundary point q = (0, 0, 1), is 20 cm⁻¹, moving the atoms mostly perpendicular to c, with 69% of its kinetic energy on Ag (38% on Ag2 and 31% on Ag1) and 31% on Se. Under 40 cm⁻¹ the fit can be off by tens of cm⁻¹, and can hide a weak instability.", "At 600 K its phonons are strongly damped. Heat then also shifts their frequencies, which is left out, and can change the value by a third or more.", "A separate calculation of its harmonic spectrum, by frozen waves, found no imaginary mode at its own wavevectors."]}, "run_times": {"this_property": ["Drawing of randomly displaced supercells: 2 s on 4 vCPUs (AMD EPYC).", "r²SCAN+rVV10 single point, 138 runs: from 8 s (32 atoms, 2×2×2 k-mesh) to 30 s (40 atoms, 9 k-points) on 16 vCPUs (AMD EPYC), summing to 34 min.", "r²SCAN+rVV10 single point, 44 runs (24 atoms): from 21 s (9 k-points) to 36 s (12 k-points) on 4 vCPUs (AMD EPYC), summing to 20 min.", "r²SCAN DFPT permittivity and Born charges with their ground state (8 atoms, 200 k-points, further k-points of its own for the field's response): 72 s on 16 vCPUs (AMD EPYC).", "phono3py and FourPhonon, phonon Boltzmann transport with three-phonon scattering and randomly sampled four-phonon processes, after a fit of force constants to given forces (8 atoms, 1,210 three-phonon q-points): 2.2 min on 16 vCPUs (Intel Xeon).", "Together these used 11 vCPU-hours."]}}